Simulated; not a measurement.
{"formula": "CuAgAu4Zn2", "space_group": "R-3m", "property": "optical response and colour of a metal", "method": {"name": "r²SCAN", "program": "dft", "known_error": "In our tests on 21 metals, its reflectance near 633 nm missed the measured one by 4 percentage points in the median, but by 19 to 28 in copper, TiN and AuAl₂, and in an earlier test by 38 in VN."}, "notes": ["The spectrum is that of independent particles, without local fields or spin–orbit coupling. The free electrons' damping isn't calculated, but taken as 0.1 eV. The transitions between bands are smeared by 0.1 eV, and their lifetimes, which would smooth peaks and dips, are left out.", "A reflectance is a flat surface's at normal incidence, and the colour is that of its mirror reflection in daylight. They and ε are means over polarisations. The film is free-standing and has that mean ε, and the sunlight is AM1.5G. The sphere is far smaller than the wavelength, and a value for a range is a mean over photon energy. The dip is the lowest clear local minimum from 390 to 750 nm, and its place is only rough.", "r²SCAN puts the filled d bands of Au too high, so any transitions from them begin too low, in a true metal by some tenths of an eV.", "The lowest plasmon is taken as the first energy at which ε₁ rises through zero with an ε₂ under 2, or under 5 if that zero is sharp."], "structure": {"cell": {"a": 4.453, "c": 22.109}, "sites": [["Cu", "3a", 0, 0, 0], ["Ag", "3b", 0, 0, 0.5], ["Au", "6c", 0, 0, 0.1176], ["Au", "6c", 0, 0, 0.3696], ["Zn", "6c", 0, 0, 0.2473]], "relaxed_in": "r²SCAN", "starting_structure": "a calculated one from the Alexandria database"}, "values": {"unscreened_plasma_energy_of_free_electrons_eV": 8.48, "least_unscreened_plasma_energy_over_polarisations_eV": 7.55, "polarisation_of_plasmon_and_onset": "across c", "lowest_plasmon_eV": null, "interband_onset_eV": null, "reflectance_percent": {"450 nm": 47, "550 nm": 80, "633 nm": 93, "650 nm": 94}, "permittivity_at_633_nm": {"ε1": -16, "ε2": 2.5}, "dip_in_reflectance": {"wavelength_nm": 440, "reflectance_percent": 47}, "interband_ε2": {"0.5 eV": 114, "0.75 eV": 35, "1 eV": 11, "1.25 eV": 4.8, "1.5 eV": 2.6, "2 eV": 1.6, "3 eV": 8.8, "5 eV": 5.0}, "plasmonic_quality_−ε1/ε2_at_633_nm": 6.6, "colour_CIELAB": {"L*": 92, "a*": 2, "b*": 26, "C*": 27}, "sunlight_absorbed_by_an_opaque_piece_percent": 15, "daylight_through_a_10_nm_film_percent": 54, "width_of_hyperbolic_range_eV": 0.0, "absorption_of_a_small_sphere_in_water_um2_per_um3": {"400 to 700 nm": 28, "700 to 1350 nm": 0.59}, "mean_interband_ε2_from_800_to_2500_nm": 24}, "ground_state": {"method": "r²SCAN", "program": "dft", "energy_above_hull_meV_per_atom": 23, "magnetic_order": "none"}, "notes_on_the_results": {"notes": ["The free electrons' plasma energy is 8.48 eV (8.9 across c and 7.5 along c). The plasmon is given for light polarised across c, where the crystal conducts best. That polarisation's ε₁ first rises through zero at 6.89 eV, but with an ε₂ of 3.4 that is too damped to count as a plasmon. With such a loss a zero counts only if its width is under a fifth of its energy, and this one's width is more than that energy. That polarisation has no plasmon up to 23 eV.", "Up to 8 eV, the mean ε₂ of the transitions between bands has a local peak of 8.9 at 3.0 eV. For light polarised across c, the ε₂ of the transitions between bands is already over 1 at 0.3 eV, the lowest energy that is looked at, so no onset is given.", "Between 0.5 and 5 eV, a small sphere of it in water absorbs with its most prominent peak at 2.56 eV, where its cross-section for each volume is 52 μm² per μm³ and ε is −4.0 + 5.1i for the polarisation that absorbs most. By 5 eV that cross-section has risen further, to 78. The sphere's plasmon needs ε₁ near −3.5 and a small ε₂."]}, "run_times": {"this_property": ["r²SCAN single point with independent-particle optics (8 atoms, 500 k-points, 110 bands, k·p interpolation between the k-points): 1.7 min on 4 vCPUs (AMD EPYC)."]}}